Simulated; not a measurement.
{"series": "Scattering at the faces of Ru (hcp), with about half of a further layer, on the sites nearest to one point", "what_changes": "the face", "about": "These values are gathered from the members' own records, and the series may have further members that aren't given here. A pair of members is compared in the methods that have both. The methods disagree on it if two put it in opposite orders, each by more than any stated margin, and it's otherwise too close to tell if one is within that margin. Signs are counted likewise. A percentage is null where the mean size is within the margin. Agreement between methods doesn't show that they're right.", "quantities": [{"quantity": "drift_lost", "methods_and_checks": ["Plane-wave PAW DFT in the DFT code gave the probabilities with which the face reflects each Bloch state at the Fermi level of a half-infinite crystal into each other one. Boltzmann's equation then gave what that costs a current along the face, with the crystal's own band velocities and one mean free path for all states. Nothing is fitted. Structures were relaxed in r²SCAN (with rVV10 under a sheet), in cells about 1 nm wide, but for steps and ordered layers. A learned potential first relaxed any defects and roughness, and annealed or melted any cover that was laid at random, which may have ordered. All methods share those structures. Faces and their endings were chosen by their geometry, and not by their energies. drift_lost is 0 for a face that keeps every electron's velocity along it, and 1 for a diffuse one, and it passes 1 where electrons are turned back. One minus it is the specularity that gives a thick film the same resistivity under Fuchs' boundary condition on this crystal's own Fermi surface. That isn't the one that the free-electron formula would fit, nor the share that keeps its wavevector. The added resistivity times the thickness is for one such face on a film that is much thicker than the mean free path, and doesn't depend on that path. Both are means over the current's directions in the face, unless one is named. A point defect's cross-section is the rise in drift_lost over the flat bare face's, times the area for each defect. The atoms are frozen. Left out are roughness on scales beyond the cell, any conduction by surface states or by a covering layer itself, collisions while an electron lingers at the face, and a thin film's own quantised bands. This method missed its lab check. The main method differed from 14 measured rises in resistivity of thin single-crystal films, of 6 elemental metals, by a factor of 1.8 on average (all too low), with a guessed roughness or cover and the other face diffuse. In the one magnet it was over fourfold too low. It differed from 12 measured effects of covering or roughening a face by a factor of 2.0 on average, and on differences between one metal's covers did hardly better than predicting none. Nearly all of those measurements are from one laboratory. No compound has a firm check. Earlier calculations of scattering at faces missed too. For adsorbates in eight small cells, a cutoff of 570 eV, a thicker slab and a denser self-consistent mesh each moved drift_lost by at most 1.5%, four times the summed k-points by at most 3% (but one bare face's by 7%), and a deeper and finer relaxation by at most 6%. Cells 1.5 times as wide moved it by at most 3% for four rough faces and by +13% for an oxidised one, and raised four lone adsorbates' cross-sections by 0 to 23%. A smearing of 0.2 eV can itself change a face's reflections. Quantum wave packets, in tight-binding models fitted to DFT, were run on wide unrelaxed films 4 to 10 nm thick, with a lifetime of 15 fs. Their rise over the bulk's resistivity was the following multiple of this model's for the same finite film: 1.07 to 1.4 for rough Cu(111) and Cu(100), 1.4 to 1.6 for rough Rh(111), 1.6 to 2.4 for rough Mo(100), 0.8 to 0.9 for flat Cu(111), 1.2 to 1.3 for flat Rh(111), and 1.6 to 1.9 for flat Mo(100). On flat Cu(100) they gave a rise of 2 to 4%, where this model gives under 0.5%."], "members": [{"member": "Ru(0001)", "note": "It has one in each 101 Å². A whole layer of the conductor is 2.13 Å thick.", "r²SCAN": 0.713, "PBEsol": 0.719, "LAK": 0.699}, {"member": "Ru(10-10), ending in Ru that lies 0.78 Å above the next layer", "note": "It has one in each 92 Å². A whole layer of the conductor is 2.34 Å thick.", "r²SCAN": 0.851, "PBEsol": 0.847, "LAK": 0.848}, {"member": "Ru(11-20)", "note": "It has one in each 80 Å². A whole layer of the conductor is 1.35 Å thick.", "r²SCAN": 0.765, "PBEsol": 0.755, "LAK": 0.773}], "agreement": {"margin": 0.02, "all methods": {"on_each_member's_sign": {"agree": 3, "disagree": 0}, "on_each_pair's_order": {"agree": 3, "disagree": 0}}, "PBEsol against r²SCAN": {"on_each_member's_sign": {"agree": 3, "disagree": 0}, "on_each_pair's_order": {"agree": 3, "disagree": 0}, "mean_difference": -0.00267, "mean_absolute_difference_as_percent_of_the_mean_size": 0.9, "mean_absolute_difference_in_changes_between_members_as_percent_of_their_mean_size": 11.6}, "LAK against r²SCAN": {"on_each_member's_sign": {"agree": 3, "disagree": 0}, "on_each_pair's_order": {"agree": 3, "disagree": 0}, "mean_difference": -0.003, "mean_absolute_difference_as_percent_of_the_mean_size": 1.1, "mean_absolute_difference_in_changes_between_members_as_percent_of_their_mean_size": 15.9}}}, {"quantity": "one face's added resistivity times the film's thickness, in µΩ cm nm", "methods_and_checks": ["Plane-wave PAW DFT in the DFT code gave the probabilities with which the face reflects each Bloch state at the Fermi level of a half-infinite crystal into each other one. Boltzmann's equation then gave what that costs a current along the face, with the crystal's own band velocities and one mean free path for all states. Nothing is fitted. Structures were relaxed in r²SCAN (with rVV10 under a sheet), in cells about 1 nm wide, but for steps and ordered layers. A learned potential first relaxed any defects and roughness, and annealed or melted any cover that was laid at random, which may have ordered. All methods share those structures. Faces and their endings were chosen by their geometry, and not by their energies. drift_lost is 0 for a face that keeps every electron's velocity along it, and 1 for a diffuse one, and it passes 1 where electrons are turned back. One minus it is the specularity that gives a thick film the same resistivity under Fuchs' boundary condition on this crystal's own Fermi surface. That isn't the one that the free-electron formula would fit, nor the share that keeps its wavevector. The added resistivity times the thickness is for one such face on a film that is much thicker than the mean free path, and doesn't depend on that path. Both are means over the current's directions in the face, unless one is named. A point defect's cross-section is the rise in drift_lost over the flat bare face's, times the area for each defect. The atoms are frozen. Left out are roughness on scales beyond the cell, any conduction by surface states or by a covering layer itself, collisions while an electron lingers at the face, and a thin film's own quantised bands. This method missed its lab check. The main method differed from 14 measured rises in resistivity of thin single-crystal films, of 6 elemental metals, by a factor of 1.8 on average (all too low), with a guessed roughness or cover and the other face diffuse. In the one magnet it was over fourfold too low. It differed from 12 measured effects of covering or roughening a face by a factor of 2.0 on average, and on differences between one metal's covers did hardly better than predicting none. Nearly all of those measurements are from one laboratory. No compound has a firm check. Earlier calculations of scattering at faces missed too. For adsorbates in eight small cells, a cutoff of 570 eV, a thicker slab and a denser self-consistent mesh each moved drift_lost by at most 1.5%, four times the summed k-points by at most 3% (but one bare face's by 7%), and a deeper and finer relaxation by at most 6%. Cells 1.5 times as wide moved it by at most 3% for four rough faces and by +13% for an oxidised one, and raised four lone adsorbates' cross-sections by 0 to 23%. A smearing of 0.2 eV can itself change a face's reflections. Quantum wave packets, in tight-binding models fitted to DFT, were run on wide unrelaxed films 4 to 10 nm thick, with a lifetime of 15 fs. Their rise over the bulk's resistivity was the following multiple of this model's for the same finite film: 1.07 to 1.4 for rough Cu(111) and Cu(100), 1.4 to 1.6 for rough Rh(111), 1.6 to 2.4 for rough Mo(100), 0.8 to 0.9 for flat Cu(111), 1.2 to 1.3 for flat Rh(111), and 1.6 to 1.9 for flat Mo(100). On flat Cu(100) they gave a rise of 2 to 4%, where this model gives under 0.5%."], "members": [{"member": "Ru(0001)", "note": "It has one in each 101 Å². A whole layer of the conductor is 2.13 Å thick.", "r²SCAN": 5.1, "PBEsol": 5.17, "LAK": 5.01}, {"member": "Ru(10-10), ending in Ru that lies 0.78 Å above the next layer", "note": "It has one in each 92 Å². A whole layer of the conductor is 2.34 Å thick.", "r²SCAN": 5.75, "PBEsol": 5.75, "LAK": 5.74}, {"member": "Ru(11-20)", "note": "It has one in each 80 Å². A whole layer of the conductor is 1.35 Å thick.", "r²SCAN": 5.89, "PBEsol": 5.84, "LAK": 5.93}], "agreement": {"margin": 0.3, "all methods": {"on_each_member's_sign": {"agree": 3, "disagree": 0}, "on_each_pair's_order": {"agree": 2, "disagree": 0, "too_close_to_tell": 1}}, "PBEsol against r²SCAN": {"on_each_member's_sign": {"agree": 3, "disagree": 0}, "on_each_pair's_order": {"agree": 2, "disagree": 0, "too_close_to_tell": 1}, "mean_difference": 0.00667, "mean_absolute_difference_as_percent_of_the_mean_size": 0.7, "mean_absolute_difference_in_changes_between_members_as_percent_of_their_mean_size": 15.2}, "LAK against r²SCAN": {"on_each_member's_sign": {"agree": 3, "disagree": 0}, "on_each_pair's_order": {"agree": 2, "disagree": 0, "too_close_to_tell": 1}, "mean_difference": -0.02, "mean_absolute_difference_as_percent_of_the_mean_size": 0.8, "mean_absolute_difference_in_changes_between_members_as_percent_of_their_mean_size": 16.5}}}]}